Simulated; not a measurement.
{"material": "ZnO with Mg on 33.3% of the cation sites, as a (0001) film at +2% biaxial strain", "wanted": "its permittivity, stiffness and piezoelectric constants", "series": ["ZnO with n Mg on cation sites, in a cell of 48 formula units, as a film at +2% strain: the number n changes", "ZnO with 16 Mg on cation sites, in a cell of 48 formula units, as a film: the strain changes"], "method": "Plane-wave PAW DFT in our DFT code, at 0 K, in a neutral periodic cell of 48 formula units, Zn32Mg16O48, with a smooth cutoff centred at 570 eV (510 in HSE06). Structures were searched with the learned potential PET-MAD, and relaxed on the forces of r²SCAN+rVV10. The cations are in one fixed quasi-random arrangement. The film is a bulk cell with no surfaces, whose plane is held at this strain from the same composition's stress-free wurtzite phase (positive is tensile). Its height is free. Values in r²SCAN, PBEsol and LDA are each relaxed again in that functional, on its own lattice. Gaps are between the last filled and the first empty level on four k-points that include Γ, after a search for lower electronic states, and HSE06's are on the r²SCAN+rVV10 structures. Optical permittivities and Born charges are by perturbation theory, on k-points that our DFT code refines. The ions' harmonic response, the stiffness and the Berry phases are by finite differences on a shifted 2×2×2 k-mesh.", "definitions": "Permittivities are relative and at fixed strain, stiffnesses are at fixed field, and piezoelectric constants are the proper ones. All are those of one domain, with no part from moving walls, hopping defects or a change of phase. Axis 3 is c, from a cation to the anion that it bonds along c, and the tensors are averaged about it. d33f = e33/C33 and e31f = e31 − e33·C13/C33 are a clamped film's, kt² = e33²/(e33² + ε₀·ε33·C33), and the sound speed is the longitudinal one at open circuit. Stiffnesses are the slopes of the stress in the strained state, and C13 is that of σ3. The effective polar frequency is that at which one vibration with all the Born charges' strength would give the ions' part of the permittivity. The shifts are means along axis 3, for a field or a strain along it, and linearity is tested only there. Coordinations are Hoppe's effective ones.", "known_errors": ["Mean errors of r²SCAN+rVV10 against measurements at room temperature, with marks that were set beforehand: undoped wurtzites' stiffness, 5% on 15 values (mark 10%); undoped wurtzites' piezoelectric constants, 17% on 6 values (mark 20%); undoped wurtzites' static permittivity, 8% on 5 values (mark 15%); d33 in wurtzite alloys other than AlScN, 57% on 4 values (mark 30%), which misses; their gain in d33, 37% on 6 changes with doping (mark 50%); wurtzites' optical permittivity, 12% on 11 values (mark 10%) and 37% on 5 changes with doping (mark 50%), which misses.", "For ZnO and its alloys alone, the sizes were off by these amounts: static permittivity +12 to +18% (2 values); constants e +9 to +43% (3 values); constants d +71 to +122% (2 values); stiffness −19 to +14% (5 values); optical permittivity +13 to +20% (7 values).", "Most alloys' measured values are films' or resonators', and laboratories differ by up to about half, so that error may not all be the method's. Strained films, GaN's piezoelectric constants and hosts other than AlN, GaN and ZnO weren't checked against measurements.", "Against denser k-meshes, in three alloys, the semilocal permittivities, stiffnesses and e33 moved by 0.2% at most, and the shears' e by under 2%.", "In 8 polar cells VASP, along our DFT code's patterns of shifts, differed on average by 12.6% in the ions' part of ε33, 1.2% in e33 and 0.3% in C33.", "In 12 nitride alloys, the standard deviation between two or three quasi-random arrangements was 0 to 8% in e33, 1 to 12% in d33f and 0 to 5% in ε33."], "phases": {"wurtzite": {"static_permittivity_33": {"r²SCAN+rVV10": 8.96, "r²SCAN": 9.01, "PBEsol": 9.76, "LDA": 9.21}, "static_permittivity_11": {"r²SCAN+rVV10": 7.53, "r²SCAN": 7.65, "PBEsol": 8.31, "LDA": 7.83}, "optical_permittivity_33": {"r²SCAN+rVV10": 3.73, "r²SCAN": 3.7, "PBEsol": 4.21, "LDA": 4.1}, "optical_permittivity_11": {"r²SCAN+rVV10": 3.69, "r²SCAN": 3.66, "PBEsol": 4.14, "LDA": 4.04}, "e33_C_per_m2": {"r²SCAN+rVV10": 1.88, "r²SCAN": 1.8, "PBEsol": 1.79, "LDA": 1.88}, "e31_C_per_m2": {"r²SCAN+rVV10": -0.57, "r²SCAN": -0.53, "PBEsol": -0.54, "LDA": -0.59}, "e15_C_per_m2": {"r²SCAN+rVV10": -0.39, "r²SCAN": -0.37, "PBEsol": -0.38, "LDA": -0.41}, "d33f_pm_per_V": {"r²SCAN+rVV10": 12.85, "r²SCAN": 12.03, "PBEsol": 12.39, "LDA": 12.07}, "e31f_C_per_m2": {"r²SCAN+rVV10": -1.95, "r²SCAN": -1.76, "PBEsol": -1.76, "LDA": -1.92}, "thickness_coupling_kt2_percent": {"r²SCAN+rVV10": 23.4, "r²SCAN": 21.4, "PBEsol": 20.4, "LDA": 21.7}, "C33_GPa": {"r²SCAN+rVV10": 147, "r²SCAN": 149, "PBEsol": 145, "LDA": 156}, "C11_GPa": {"r²SCAN+rVV10": 201, "r²SCAN": 199, "PBEsol": 190, "LDA": 207}, "C12_GPa": {"r²SCAN+rVV10": 116, "r²SCAN": 110, "PBEsol": 106, "LDA": 119}, "C13_GPa": {"r²SCAN+rVV10": 107, "r²SCAN": 102, "PBEsol": 99, "LDA": 111}, "C44_GPa": {"r²SCAN+rVV10": 49, "r²SCAN": 50, "PBEsol": 46, "LDA": 48}, "sound_speed_along_c_km_per_s": {"r²SCAN+rVV10": 6.36, "r²SCAN": 6.37, "PBEsol": 6.23, "LDA": 6.39}, "gap_eV": {"r²SCAN+rVV10": 2.04, "r²SCAN": 2.07, "PBEsol": 1.48, "LDA": 1.6, "HSE06": 3.3}, "lattice_constants_A": {"r²SCAN+rVV10": [3.304, 5.031], "r²SCAN": [3.312, 5.053], "PBEsol": [3.31, 5.057], "LDA": [3.269, 4.993]}, "what_explains_them_in_r²SCAN+rVV10": {"c_over_a": 1.523, "mean_u": 0.3954, "least_and_most_buckling_of_a_column_A": [0.52, 0.53], "volume_per_cation_site_A3": 23.77, "density_g_per_cm3": 4.728, "by_element": {"Zn": {"coordination": 4.0, "bond_A": 1.984, "bader_charge_e": 1.28, "born_charge_11_33_e": [2.04, 2.06], "shift_against_O_pm_per_MV_per_cm": 0.34, "shift_against_O_pm_per_percent_of_strain": 1.55}, "Mg": {"coordination": 4.0, "bond_A": 1.976, "bader_charge_e": 1.74, "born_charge_11_33_e": [1.89, 2.0], "shift_against_O_pm_per_MV_per_cm": 0.32, "shift_against_O_pm_per_percent_of_strain": 1.87}, "O": {"coordination": 4.0, "bond_A": 1.981, "bader_charge_e": -1.43, "born_charge_11_33_e": [-1.99, -2.04]}}, "mean_stress_in_the_plane_GPa": 3.8, "effective_polar_frequency_11_33_per_cm": [429, 377], "ions'_part_of_the_permittivity_33": {"linear": 5.23, "between fields of ±1 MV/cm": 5.23}, "with_the_ions_clamped": {"e33_C_per_m2": -0.41, "C33_GPa": 263}, "ions'_part_of_e33_C_per_m2": {"linear": 2.29, "between strains of ±0.5%": 2.29}}}}, "changes": {"from": "ZnO with Mg on 33.3% of the cation sites, as a (0001) film at 0% biaxial strain", "the wurtzite phase's static permittivity along c": {"r²SCAN+rVV10": 0.74, "r²SCAN": 0.7, "PBEsol": 0.74, "LDA": 0.72, "methods_agree_on_the_sign": "yes"}, "the wurtzite phase's e33, in C/m²": {"r²SCAN+rVV10": 0.43, "r²SCAN": 0.41, "PBEsol": 0.41, "LDA": 0.43, "methods_agree_on_the_sign": "yes"}, "the wurtzite phase's d33 with its plane clamped, in pm/V": {"r²SCAN+rVV10": 5.51, "r²SCAN": 4.98, "PBEsol": 5.13, "LDA": 5.05, "methods_agree_on_the_sign": "yes"}, "the wurtzite phase's thickness coupling kt², in %": {"r²SCAN+rVV10": 10.7, "r²SCAN": 9.6, "PBEsol": 9.3, "LDA": 9.8, "methods_agree_on_the_sign": "yes"}, "the wurtzite phase's C33, in GPa": {"r²SCAN+rVV10": -50, "r²SCAN": -48, "PBEsol": -45, "LDA": -50, "methods_agree_on_the_sign": "yes"}}, "r²SCAN+rVV10_structure_of_the_wurtzite_phase": {"cell_A": [[9.911, 0.0, 0.0], [0.0, 11.444, 0.0], [0.0, 0.0, 10.061]], "fractional_positions": {"Zn": "0.0000 0.0000 0.9983; 0.1693 0.2481 0.9995; 0.9998 0.1658 0.2487; 0.0003 0.0002 0.4989; 0.1651 0.2523 0.4996; 0.0000 0.1683 0.7493; 0.1700 0.4167 0.7522; 0.9983 0.6652 0.2499; 0.1653 0.9164 0.2506; 0.9995 0.4984 0.5020; 0.0009 0.6674 0.7504; 0.1665 0.9166 0.7506; 0.3335 0.1673 0.2531; 0.5015 0.4159 0.2525; 0.5016 0.2498 0.5018; 0.3365 0.5006 0.0034; 0.4990 0.7512 0.9999; 0.5016 0.9167 0.2502; 0.5001 0.7493 0.5002; 0.4988 0.9155 0.7506; 0.8321 0.2486 0.9997; 0.6668 0.1653 0.2501; 0.6669 0.9987 0.5013; 0.8331 0.2503 0.4995; 0.6666 0.1677 0.7504; 0.8324 0.4169 0.7519; 0.6639 0.4996 0.0006; 0.8332 0.9154 0.2500; 0.6693 0.5007 0.5002; 0.8323 0.7487 0.5012; 0.6664 0.6670 0.7517; 0.8349 0.9180 0.7496", "Mg": "0.1655 0.4163 0.2474; 0.0001 0.5004 0.9973; 0.1647 0.7505 0.0008; 0.1645 0.7505 0.4997; 0.3321 0.0007 0.0012; 0.4994 0.2512 0.9996; 0.3329 0.9993 0.4989; 0.3328 0.1660 0.7483; 0.5003 0.4179 0.7478; 0.3342 0.6683 0.2507; 0.3323 0.5001 0.4986; 0.3330 0.6658 0.7512; 0.6679 0.0000 0.9975; 0.8330 0.4165 0.2479; 0.8352 0.7506 0.9975; 0.6667 0.6675 0.2481", "O": "0.9994 0.9995 0.1967; 0.1670 0.2493 0.1977; 0.9998 0.1669 0.4469; 0.1662 0.4176 0.4442; 0.0007 0.0012 0.6969; 0.1670 0.2508 0.6976; 0.0003 0.1672 0.9471; 0.1684 0.4168 0.9511; 0.9994 0.4990 0.1939; 0.1665 0.7493 0.1979; 0.9990 0.6655 0.4485; 0.1666 0.9164 0.4480; 0.0009 0.4992 0.7008; 0.1676 0.7498 0.6968; 0.0004 0.6666 0.9477; 0.1672 0.9165 0.9484; 0.3333 0.0004 0.1987; 0.4999 0.2499 0.1964; 0.3333 0.1669 0.4514; 0.5006 0.4168 0.4514; 0.3330 0.9998 0.6958; 0.4994 0.2507 0.7003; 0.3350 0.1658 0.9448; 0.4995 0.4166 0.9444; 0.3339 0.5006 0.2022; 0.5000 0.7503 0.1980; 0.3315 0.6671 0.4477; 0.5000 0.9165 0.4482; 0.3341 0.5008 0.6950; 0.4995 0.7489 0.6984; 0.3317 0.6672 0.9483; 0.4992 0.9180 0.9485; 0.6673 0.9995 0.1945; 0.8330 0.2496 0.1978; 0.6668 0.1655 0.4479; 0.8338 0.4163 0.4447; 0.6663 0.0001 0.6997; 0.8330 0.2508 0.6971; 0.6652 0.1666 0.9482; 0.8326 0.4166 0.9501; 0.6665 0.5004 0.1986; 0.8331 0.7496 0.1943; 0.6665 0.6668 0.4448; 0.8334 0.9158 0.4479; 0.6674 0.5009 0.6979; 0.8333 0.7503 0.6995; 0.6669 0.6673 0.9502; 0.8336 0.9167 0.9469"}}, "run_times": ["one phase's search with PET-MAD, and its r²SCAN+rVV10 relaxations in our DFT code (96 atoms): 125 s on 4 vCPUs (AMD EPYC).", "one phase's search with PET-MAD, and its r²SCAN+rVV10 relaxations in our DFT code (96 atoms): 111 s on 8 vCPUs (AMD EPYC).", "one phase's r²SCAN+rVV10 relaxations in our DFT code as a clamped film, with starts and steps from PET-MAD (96 atoms): 116 s on 8 vCPUs (AMD EPYC).", "r²SCAN+rVV10 relaxations and responses to fields and strains, for 1 phase, in our DFT code (96 atoms): 103 s on one H200.", "the phases relaxed again in r²SCAN, in our DFT code, with steps from PET-MAD (96 atoms): 122 s on 8 vCPUs (AMD EPYC).", "r²SCAN relaxations and responses to fields and strains, for 1 phase, in our DFT code (96 atoms): 68 s on one H200.", "the phases relaxed again in PBEsol, in our DFT code, with steps from PET-MAD (96 atoms): 72 s on 8 vCPUs (AMD EPYC).", "PBEsol relaxations and responses to fields and strains, for 1 phase, in our DFT code (96 atoms): 63 s on one H200.", "the phases relaxed again in LDA, in our DFT code, with steps from PET-MAD (96 atoms): 69 s on 8 vCPUs (AMD EPYC).", "LDA relaxations and responses to fields and strains, for 1 phase, in our DFT code (96 atoms): 68 s on one H200.", "HSE06 single points in our DFT code, with a search for lower electronic states (96 atoms): 14 s on one H200."]}